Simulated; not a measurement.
{"formula": "Ca2Sb2S5", "space_group": "P2_1/c", "property": "refractive index and optical absorption", "method": {"name": "r²SCAN+rVV10 by independent particles, moved to HSE06's gap, without excitons, local fields, phonons or spin–orbit coupling", "program": "dft", "known_error": "In our tests on 54 crystals with direct gaps over 1.2 eV, it missed the refractive index measured below the gap by 3% on average, while Abbe numbers were about a quarter too high, and absorption near the edge was often only half the measured."}, "notes": ["Local fields, which are strong in a molecule or a molecular ion, would lower the index most along its bonds, and can halve the birefringence. If p, d or f levels of Sb form a band edge, spin–orbit coupling mixes them, which can shrink the spread between polarisations.", "The onsets share the error of HSE06's gap. In our tests on 150 semiconductors to which it gave 1 to 4 eV, HSE06 missed the measured gap by 0.3 eV on average, and was up to about 1 eV too narrow in ionic ones.", "Coordinates of k are in the reciprocal axes of the conventional cell.", "The remaining notes are on the crystal's structure and ground state.", "The gap in r²SCAN+rVV10 is typically 20 to 30% too narrow, by our tests."], "caution": "Some of these results are doubtful; see the notes after them.", "values": {"refractive_index_at_long_wavelengths": 2.68, "electronic_permittivity": 7.16, "refractive_index_at_589_nm": 3.13, "refractive_index_at_589_nm_by_polarisation": {"nearly perpendicular to the bc plane": 2.85, "along b": 3.23, "at 6° from c": 3.3}, "birefringence_at_long_wavelengths": 0.204, "birefringence_at_589_nm": 0.443, "abbe_number": null, "onset_of_direct_absorption_at_1_per_μm_eV": 2.14, "onset_above_band_gap_eV": 0.0, "onset_of_direct_absorption_at_10_per_μm_eV": 2.63, "direct_absorption_at_589_nm_per_μm": 0, "efficiency_of_an_ideal_solar_cell_0.5_μm_thick_by_direct_absorption_percent": 19.5}, "structure": {"cell": {"a": 15.04, "b": 5.689, "c": 11.33, "beta": 111.17}, "sites": [["Ca", "4e", 0.1059, 0.2211, 0.3068], ["Ca", "4e", 0.3342, 0.231, 0.1672], ["Sb", "4e", 0.124, 0.7421, 0.5721], ["Sb", "4e", 0.3846, 0.6596, 0.9467], ["S", "4e", 0.0976, 0.7225, 0.2754], ["S", "4e", 0.1209, 0.191, 0.0633], ["S", "4e", 0.2983, 0.7309, 0.1581], ["S", "4e", 0.3044, 0.2206, 0.4033], ["S", "4e", 0.4998, 0.0111, 0.6534]], "relaxed_in": "r²SCAN+rVV10", "starting_structure": "a measured one from the Crystallography Open Database"}, "ground_state": {"method": "r²SCAN+rVV10", "program": "dft", "energy_above_hull_meV_per_atom": 1, "magnetic_order": "none"}, "notes_on_the_results": {"notes": ["Every transition is moved up by 0.39 eV, which makes the least direct gap 2.14 eV, as in HSE06. That is also its band gap.", "The transition across r²SCAN+rVV10's least direct gap, at the zone-boundary point k = (0.5, 0.5, 0), is allowed: its Kane energy 2|p|²/m is 1.64 eV, as a mean over polarisations. Several states lie at each end, and the Kane energy is summed over those at one end.", "Some polarisation reaches 1 per μm at 2.14 eV, and at 2.71 eV all of them do, a spread of 0.57 eV. The first polarisation lies along b and the last at 32° from a, 90° apart.", "Up to 9 eV, the mean ε₂, smoothed, has peaks of 8.7 at 4.2 eV and 8.5 at 5.8 eV.", "The mean index rises by 0.2780 from 656 to 486 nm, for an Abbe number of 7.7, which doesn't count, since the crystal absorbs at or near those wavelengths.", "Sunlight (AM1.5G) offers 11.7 mA/cm² above the band gap of 2.14 eV, of which a film 500 nm thick on a mirror, with no reflection at its front, absorbs 11.5. With only the radiative loss of a perfect absorber with that gap, a film's efficiency would be 19.5%.", "Spin–orbit coupling, which is left out, narrows the least direct gap by 0.05 eV, and may move the onsets by as much. The absorption at 589 nm could then be much stronger."]}, "run_times": {"this_property": ["HSE06 single point with band energies (36 atoms, 12 k-points, bands at 4 k-points): 47 s on 32 vCPUs (AMD EPYC).", "r²SCAN+rVV10 single point with independent-particle optics, 2 runs (36 atoms, 18 k-points): 35 s (1 k-point for the optics, 102 empty bands) and 19 min (204 empty bands) on 16 vCPUs (AMD EPYC).", "Together these used 5.5 vCPU-hours."]}}